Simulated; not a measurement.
{"formula": "La2Ir3Ge5", "space_group": "Ibam", "property": "orbital make-up of the electronic states", "method": {"name": "r²SCAN, with Löwdin's projections of the states", "program": "our DFT code", "known_error": "In our tests on 61 crystals, our DFT code and VASP agreed within 0.05 eV on a centre and 1 point on a share nine times in ten, but another choice of orbitals often changes a share by 10 to 60% of itself, and typically moves a centre by 0.1 eV, or by 0.3 for an early metal's d and 0.7 for a metal's p."}, "notes": ["Our DFT code projects the states on free atoms' orbitals, made orthogonal by Löwdin's method, and our own script averages over energy, so counts and shares are approximate.", "A shell's centre is the mean energy of the middle 80% of its filled states, over all its element's atoms, and its marks are the means around their 10% and 90% points. Its count includes its share of the bonds, so a formally empty shell has one too.", "Energies are from the Fermi level, and states are counted down to −12 eV, or −17 for La 5d, Ge 4s and Ge 4p. A shell may have gaps between its marks, so its centre is a mean and needn't be a level. Weight in a distant band can pull a mark far out, and the centre too.", "Densities of states are of both spins, and are converged to about 5%, except beside narrow peaks and in dips. Those at the Fermi level are averaged over about 0.1 eV, so beside a steep edge they take in its tail.", "The rest of the states lies in shells that aren't named, such as most elements' outer s, or in no orbital, as between the atoms. Most metals' empty p shells aren't projected on, so their neighbours' counts and shares take in part of that weight.", "The d shell of La is wide enough to take in part of the neighbours' states, so its weight in the filled states and at the Fermi level can be too high.", "The f shell of La is empty in the free atom, so its count is mixed in from other states, and its weight in the filled states and at the Fermi level depends much on the projection.", "These states are calculated without spin–orbit coupling, which would split Ir 5d."], "structure": {"cell": {"a": 10.264, "b": 12.06, "c": 6.123}, "sites": [["La", "8j", 0.2306, 0.3685, 0], ["Ir", "4a", 0, 0, 0.25], ["Ir", "8j", 0.111, 0.6403, 0], ["Ge", "4b", 0.5, 0, 0.25], ["Ge", "8g", 0, 0.2278, 0.25], ["Ge", "8j", 0.1561, 0.1019, 0]], "relaxed_in": "r²SCAN", "starting_structure": "a calculated one from the Materials Project"}, "values": {"filled_shells": {"La 5d": {"electrons_per_atom": 2.2, "centre_eV": -2.96, "lower_mark_eV": -8.7, "upper_mark_eV": -0.5}, "La 4f": {"electrons_per_atom": 0.2, "centre_eV": -2.04, "lower_mark_eV": -5.7, "upper_mark_eV": -0.3}, "Ir 5d": {"electrons_per_atom": 8.0, "centre_eV": -3.08, "lower_mark_eV": -5.4, "upper_mark_eV": -1.3}, "Ge 4s": {"electrons_per_atom": 1.4, "centre_eV": -9.09, "lower_mark_eV": -11.4, "upper_mark_eV": -3.9}, "Ge 4p": {"electrons_per_atom": 2.7, "centre_eV": -3.76, "lower_mark_eV": -7.9, "upper_mark_eV": -0.9}}, "states_at_the_fermi_level_per_eV_per_atom": 0.36, "mean_states_per_eV_per_atom_in_ranges_from_the_fermi_level": {"−1.5 to 0 eV": 0.49, "−0.3 to 0 eV": 0.41, "0 to 0.3 eV": 0.44, "0 to 1.5 eV": 0.31}, "shares_at_the_fermi_level_percent": {"Ge 4p": 33, "Ir 5d": 31, "La 5d": 22, "La 4f": 4, "Ge 4s": 4, "the rest": 6}, "states_at_the_fermi_level_per_eV_per_atom_of_its_element": {"La 5d": 0.4, "La 4f": 0.073, "Ir 5d": 0.37, "Ge 4s": 0.028, "Ge 4p": 0.24}}, "ground_state": {"method": "r²SCAN", "program": "our DFT code", "energy_above_hull_meV_per_atom": 0, "magnetic_order": "none"}, "notes_on_the_results": {"notes": ["Within 1.5 eV of the Fermi level the density of states, per eV and atom and averaged over about 0.1 eV, is highest (0.69) at the lower end of that range. Within 1.5 eV of the Fermi level it is lowest (0.14) at +0.60 eV."]}, "run_times": {"this_property": ["Our DFT code, r²SCAN single point with density of states (20 atoms, 7×7×7 k-mesh, 13×13×13 k-mesh for the density of states): 1.9 min on 16 vCPUs (AMD EPYC)."]}}